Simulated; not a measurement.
{"formula": "Ag3NbSe2S2", "space_group": "Cmm2", "property": "point defect", "of": {"defect": "S on Se's site"}, "method": {"name": "HSE06 supercell at one k-point, with the atoms held where r²SCAN+rVV10 left them after a search in PBEsol, and corrected for its size", "program": "VASP 6.6.1, with our DFT code for the band gap and the permittivities, and pydefect 0.10.1 for the correction"}, "notes": ["Charges from +2 to −2 were calculated, in a supercell of 48 atoms whose images lie 10.7 Å apart. There, at one mean-value k-point, away from Γ, VASP relaxed 15 defect structures with PBEsol, and then, with r²SCAN+rVV10, the best at each charge that the defect held. A relaxation stops, often at its first step in the second functional, once it is predicted to gain under 4 meV more in the first or 8 meV in the second, and that gain is counted. One that runs out of steps may have up to 50 meV left. The size correction (after Kumagai and Oba) uses a static permittivity of 5.5 to 5.7 by axis.", "VASP then ran HSE06 on one of the defect's structures and on the perfect cell, with the atoms held. Those are the states that were stable in r²SCAN or might become so, and the hybrid hasn't tested any other charge. The valence-band top is the perfect cell's highest level, moved by r²SCAN's step from its k-point to the true top, and the gap of 2.3 eV is HSE06's by our DFT code.", "An electron that might trap itself beside it wasn't sought. Only the nearest neighbours are listed, so longer bonds may be left out.", "The remaining notes are on the crystal's structure and ground state.", "r²SCAN+rVV10 puts Cu's and Ag's filled d levels too high, so such a compound's gap is typically 0.6 to 1.1 eV too narrow, and can close."], "values": {"host_band_gap_eV": 2.28, "stable_charges": [0], "transition_levels": []}, "structure": {"cell": {"a": 8.347, "b": 8.773, "c": 6.051}, "sites": [["Ag", "2a", 0, 0, 0], ["Ag", "4c", 0.25, 0.25, 0.4981], ["Nb", "2a", 0, 0, 0.4995], ["Se", "4d", 0.2452, 0, 0.7348], ["S", "4e", 0, 0.2163, 0.2748]], "relaxed_in": "r²SCAN+rVV10", "starting_structure": "a calculated one from the Open Quantum Materials Database"}, "ground_state": {"method": "r²SCAN+rVV10", "program": "our DFT code", "energy_above_hull_meV_per_atom": 60, "magnetic_order": "none"}, "notes_on_the_results": {"notes": ["The defect is neutral at every Fermi level, with no level found in the gap. No positive state was found to be stable in the gap. No negative state was found to be stable in the gap.", "Counting from the valence-band top, the study from r²SCAN+rVV10's energies, in the same gap, has no level in the gap.", "At a charge of 0, it has 1 Nb at 2.35 Å and 3 Ag at 2.53 Å, where Se had 1 Nb at 2.49 Å and 3 Ag at 2.61 Å."], "on_the_method": {"known_error": "This sort of defect wasn't checked systematically, but donors' levels deeper than 0.1 eV were 0.3 eV from measured ones on average, and anion vacancies' 0.5 eV."}}, "run_times": {"this_property": ["Our DFT code, r²SCAN single point, 2 runs (8 atoms): 8 s (48 k-points) and 15 s (180 k-points) on 4 vCPUs (AMD EPYC).", "Our DFT code, r²SCAN single point with band energies, 3 runs (8 atoms, 48 k-points): from 15 s (bands at 7 k-points) to 20 s (bands at 70 k-points) on 4 vCPUs (AMD EPYC), summing to 52 s.", "Our DFT code, HSE06 single point with band energies (8 atoms, 54 k-points, bands at 4 k-points): 70 s on 16 vCPUs (AMD EPYC).", "Our DFT code, r²SCAN single point with band energies (8 atoms, 108 k-points, bands at 4 k-points): 11 s on 4 vCPUs (AMD EPYC).", "Our DFT code, r²SCAN DFPT Γ-point phonons, permittivity and Born charges with their ground state (8 atoms, 105 k-points, further k-points of its own for the field's response): 35 s on 16 vCPUs (AMD EPYC).", "pydefect, finite-size charge corrections, 12 runs: 2 s each on 4 vCPUs (AMD EPYC), summing to 24 s.", "Its runs, timed or not, include those on the perfect crystal, and the semilocal search for the defect's structures."]}}